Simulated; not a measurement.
{"formula": "Sr3Sb2Te2S4", "space_group": "R-3m", "property": "band gap", "method": {"name": "HSE06, without phonons or spin–orbit coupling, but for the values that name the coupling", "program": "dft", "known_error": "In our tests on 150 semiconductors to which it gave 1 to 4 eV, HSE06 missed the measured gap by 0.3 eV on average, and was up to about 1 eV too narrow in ionic ones."}, "notes": ["The change that spin–orbit coupling makes to the gap is from HSE06 made self-consistent with it.", "In our tests on 16 gaps under 4 eV, HSE06 with the coupling was 0.2 eV narrower than measured on average, and it can be 1 eV narrower in an ionic crystal."], "structure": {"cell": {"a": 4.218, "c": 61.342}, "sites": [["Sr", "3a", 0, 0, 0], ["Sr", "6c", 0, 0, 0.2763], ["Sb", "6c", 0, 0, 0.4463], ["Te", "6c", 0, 0, 0.1925], ["S", "6c", 0, 0, 0.0849], ["S", "6c", 0, 0, 0.3618]], "relaxed_in": "r²SCAN+rVV10", "starting_structure": "a calculated one, made by putting other elements into a structure from the Materials Project or the Crystallography Open Database and relaxing it with the learned potential PET-OMat"}, "values": {"band_gap_eV": 1.27, "gap_type": "direct", "valence_top_at": "Γ", "conduction_bottom_at": "Γ", "least_direct_gap_eV": 1.27, "band_gap_with_spin_orbit_eV": 1.03, "least_direct_gap_with_spin_orbit_eV": 1.03}, "ground_state": {"method": "r²SCAN+rVV10", "program": "dft", "energy_above_hull_meV_per_atom": 35, "band_gap_eV": 1.02, "band_gap_with_spin_orbit_eV": 0.82, "magnetic_order": "none"}, "run_times": {"this_property": ["HSE06 single point with band energies (11 atoms, 49 k-points, bands at 2 k-points): 35 s on 16 vCPUs (AMD EPYC).", "HSE06 single point (11 atoms, 16 k-points): 6 s on 16 vCPUs (Intel Xeon 6975P-C).", "HSE06+SOC single point (11 atoms, 16 k-points): 84 s on 16 vCPUs (AMD EPYC).", "Together these used 33 vCPU-minutes."]}}